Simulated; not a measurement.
{"series": "Capture at the levels of Lu_Hf–Lu_Hf in monoclinic HfO₂", "what_changes": "the charge", "about": "These values are gathered from the members' own records, and the series may have further members that aren't given here. A pair of members is compared in the methods that have both. The methods disagree on it if two put it in opposite orders, each by more than any stated margin, and it's otherwise too close to tell if one is within that margin. Signs are counted likewise. A percentage is null where the mean size is within the margin. Agreement between methods doesn't show that they're right.", "quantities": [{"quantity": "the level above the valence band, in eV", "methods_and_checks": ["DFT, in supercells of 120 to 224 sites, with the screened hybrid HSE06, r²SCAN with 1/ε∞ of exact exchange (DD-r²SCAN), the middle-range hybrid HISS and plain r²SCAN. Each has its own band edges and its own curves, along the line between the two charges' minima. A small v is a vacancy. HSE06's levels passed their lab check, missing 55 measured ones, mostly in Si, Ge and GaN, by 0.13 eV on average (10% of the gap), while HISS's and r²SCAN's failed it. HSE06's differences within a host missed by 0.14 eV, nearly their own mean size, its only three in oxides were about 0.4 eV too shallow, and no gate oxide or silicon nitride was checked."], "members": [{"member": "(+1/0)", "note": "Its own record has further notes. It's outside the gap in r²SCAN.", "HSE06": 0.47, "DD-r²SCAN": 0.95, "HISS": 0.99, "r²SCAN": -0.06}, {"member": "(0/-1)", "note": "-1 is never the stable charge. Its own record has further notes.", "HSE06": 1.55, "DD-r²SCAN": 1.73, "HISS": 1.99, "r²SCAN": 0.43}], "agreement": {"margin": 0.03, "all methods": {"on_each_pair's_order": {"disagree": 0}}, "DD-r²SCAN against HSE06": {"on_each_member's_sign": {"agree": 2, "disagree": 0}, "on_each_pair's_order": {"disagree": 0}, "mean_difference": 0.33, "mean_absolute_difference_as_percent_of_the_mean_size": 32.7, "mean_absolute_difference_in_changes_between_members_as_percent_of_their_mean_size": 27.8}, "HISS against HSE06": {"on_each_member's_sign": {"agree": 2, "disagree": 0}, "on_each_pair's_order": {"disagree": 0}, "mean_difference": 0.48, "mean_absolute_difference_as_percent_of_the_mean_size": 47.5, "mean_absolute_difference_in_changes_between_members_as_percent_of_their_mean_size": 7.4}, "r²SCAN against HSE06": {"on_each_pair's_order": {"disagree": 0}, "mean_difference": -0.825, "mean_absolute_difference_as_percent_of_the_mean_size": 81.7, "mean_absolute_difference_in_changes_between_members_as_percent_of_their_mean_size": 54.6}}}, {"quantity": "the mean of the two charges' relaxation energies, in eV", "methods_and_checks": ["DFT, in supercells of 120 to 224 sites, with the screened hybrid HSE06, r²SCAN with 1/ε∞ of exact exchange (DD-r²SCAN), the middle-range hybrid HISS and plain r²SCAN. Each has its own band edges and its own curves, along the line between the two charges' minima. A small v is a vacancy. These missed their lab check: 20 in HSE06, mostly in GaN, were too large by 0.17 eV on average (53% of their mean), as an offset and not a factor, though changes within a host were good to 28%."], "members": [{"member": "(+1/0)", "note": "Its own record has further notes. HSE06's, DD-r²SCAN's and r²SCAN's rest on an extended curve.", "HSE06": 1.12, "DD-r²SCAN": 1.28, "HISS": 1.4}, {"member": "(0/-1)", "note": "-1 is never the stable charge. Its own record has further notes. HSE06's, HISS's and r²SCAN's rest on an extended curve. In DD-r²SCAN the relaxation energy of Lu_Hf–Lu_Hf(0) is from a calculated point that the curves leave out, where the carrier has partly spread.", "HSE06": 3.44, "DD-r²SCAN": 3.56, "HISS": 4.17}]}, {"quantity": "the classical barrier to capturing a hole, in eV, where the level is in the gap and the curves give one under 2.5", "methods_and_checks": ["DFT, in supercells of 120 to 224 sites, with the screened hybrid HSE06, r²SCAN with 1/ε∞ of exact exchange (DD-r²SCAN), the middle-range hybrid HISS and plain r²SCAN. Each has its own band edges and its own curves, along the line between the two charges' minima. A small v is a vacancy. These missed their lab check: half of 16 in HSE06 were 0.12 to 2.3 eV where the measured activation energy is under 0.09, so a high one doesn't show that the real capture is slow."], "members": [{"member": "(+1/0)", "note": "Its own record has further notes. HSE06's, DD-r²SCAN's and HISS's rest on an extended curve.", "HSE06": 0.08, "DD-r²SCAN": 0.01, "HISS": 0.03}, {"member": "(0/-1)", "note": "-1 is never the stable charge. Its own record has further notes. HSE06's, DD-r²SCAN's and r²SCAN's rest on an extended curve."}]}]}